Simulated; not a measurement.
{"material": "Nb₃Ga on 6H-SiC(0001)", "family": "contacts to silicon carbide", "design": {"semiconductor": "6H-SiC", "face": "(0001)", "contact": "Nb3Ga"}, "name": "Nb₃Ga on 6H-SiC(0001)", "semiconductor": "6H-SiC", "semiconductor_face": "(0001)", "contact": "Nb3Ga", "contact_structure": "relaxed from COD 1522559", "contact_space_group": "Pm-3n", "spin": "none, so any magnetic order is left out", "terminating_element": null, "segregated_element": null, "method": "Periodic cells of alternating semiconductor and contact, each with two interfaces and its own orientation of the contact, which takes the strain. The learned potential PET-MAD chose each cell's endings and arrangement. Our DFT code then relaxed all but the semiconductor's middle in r²SCAN (PAW, 480 eV). A barrier joins r²SCAN's Fermi level to the bulk's HSE06 band edges through the electrostatic potential in that middle, with spin–orbit coupling in the valence edge. It is the named face's, and the interface energy is the mean of that face's and the opposite one's. The interface energy is against the bulk semiconductor and the strained contact, whose strain energy is the learned potential's, at the chemical potentials given, and against the pure element for any added atoms. A relaxation has settled once its forces are under 0.12 eV/Å and the next step promises under 0.03 eV, or once they are under 0.35 eV/Å and two steps have gained under 0.03 eV.", "check_against_measurements": {"summary": "This method failed its comparison with measurements on such contacts. Against 8 published barriers of cleanly laid or reacted contacts on bare 6H-SiC, it was 0.39 eV off (root mean square), and 0.18 eV too high on average. Seven more, on oxygen-covered 3C-SiC, were 0.71 eV too low. Over all 15, the difference between two contacts was 0.51 eV off, which is worse than the 0.41 eV of predicting none, and had the right sign in only 12 of 23 pairs that differ by 0.2 eV or more. Most compounds, and interface energies, are unchecked. The calculated gaps are 0.11 to 0.14 eV under the measured ones in Hara's thesis (Kyoto University). So these values are this method's, and aren't known to be a real contact's.", "properties": {}}, "notes": ["with one cell, the barrier is that of the arrangement found, and another search could give a different one", "on this polar face the barrier is rough, as the potential's slope in the semiconductor's middle is followed in a straight line to the face", "every interface is clean and at 0 K; the search lets the outer 3 to 4 Å of each crystal mix, which for a reactive metal can take up most or all of the contact, as that may be only 11 Å thick", "the search is short and can miss the lowest arrangement, and the barriers have no image lowering or band bending", "the k-mesh is shifted to leave out the zone's centre, so states at a band's very edge aren't sampled; a negative barrier means that the Fermi level lies in the band, and its size is rough", "VASP supplied the band edges' small steps from the k-mesh to the true extrema, and the spin–orbit shift", "the search could add or remove outer atoms, so the element that meets the contact needn't be the one that usually ends this face"], "electron_barrier_eV": 0.73, "hole_barrier_eV": 2.18, "hse06_band_gap_eV": 2.91, "interface_energy_J_per_m2": 1.5, "values_are": "means over the cells", "cells_without_a_result": 0, "barrier_standard_error_eV": 0.27, "barrier_standard_error_is": "from the 0.27 eV by which such a contact's cells usually scatter", "chemical_potentials_against_the_elements_eV": {"Si": -0.36, "C": -0.36, "Nb": -0.16, "Ga": -0.47}, "cells": [{"contact_face": "(210)", "contact_strains_percent": [6.6, 3.2], "area_angstrom2": 65.6, "formula": "C72Ga11Nb37Si73", "electron_barrier_eV": 0.73, "hole_barrier_eV": 2.18, "interface_energy_J_per_m2": 1.5, "rough_electron_barrier_at_the_opposite_face_eV": 1.24, "k_mesh": [6, 2, 1], "largest_force_eV_per_angstrom": 0.086, "relaxation_settled": true, "thickest_mixed_layer_angstrom": 0.0, "contact_atoms": 48, "contact_atoms_over_3.6_angstrom_from_the_semiconductors": 31, "structure_from_the_learned_potential": {"lattice_angstrom": [[0.0, 5.329, 0.0], [-12.307, 0.0, 0.0], [-4.809, 2.002, 36.205]], "species": ["Nb", "Nb", "Nb", "Nb", "Ga", "Nb", "Nb", "Ga", "Nb", "Ga", "Nb", "Nb", "Nb", "Nb", "Nb", "Si", "C", "C", "C", "C", "C", "C", "C", "C", "Si", "Si", "Si", "Si", "Si", "Si", "Si", "Si", "C", "C", "C", "C", "C", "C", "C", "C", "Si", "Si", "Si", "Si", "Si", "Si", "Si", "Si", "C", "C", "C", "C", "C", "C", "C", "C", "Si", "Si", "Si", "Si", "Si", "Si", "Si", "Si", "C", "C", "C", "C", "C", "C", "C", "C", "Si", "Si", "Si", "Si", "Si", "Si", "Si", "Si", "C", "C", "C", "C", "C", "C", "C", "C", "Si", "Si", "Si", "Si", "Si", "Si", "Si", "Si", "C", "C", "C", "C", "C", "C", "C", "C", "Si", "Si", "Si", "Si", "Si", "Si", "Si", "Si", "C", "C", "C", "C", "C", "C", "C", "C", "Si", "Si", "Si", "Si", "Si", "Si", "Si", "Si", "C", "C", "C", "C", "C", "C", "C", "C", "Si", "Si", "Si", "Si", "Si", "Si", "Si", "Si", "C", "C", "C", "C", "C", "C", "C", "C", "Si", "Si", "Si", "Si", "Si", "Si", "Si", "Si", "Nb", "Nb", "Nb", "Nb", "Nb", "Nb", "Ga", "Nb", "Ga", "Nb", "Ga", "Nb", "Nb", "Nb", "Nb", "Nb", "Ga", "Nb", "Ga", "Nb", "Nb", "Nb", "Nb", "Nb", "Ga", "Nb", "Ga", "Nb", "Nb", "Nb", "Nb", "Nb", "Ga"], "cartesian_positions_angstrom": [[-1.363, 5.212, -15.164], [-6.13, 1.198, -14.614], [-6.151, 3.913, -14.597], [-9.414, 2.591, -14.569], [-0.086, 2.61, -14.657], [-3.144, 2.544, -14.54], [-11.1, 5.232, -14.282], [-3.751, 5.183, -13.577], [-8.69, 5.13, -12.744], [-7.489, 2.475, -12.677], [-1.351, 1.174, -12.593], [-1.413, 3.817, -12.371], [-10.792, 2.747, -12.165], [-4.541, 2.69, -12.12], [-6.091, 5.239, -11.972], [-11.381, 0.161, -11.916], [-3.024, 3.544, -10.48], [-9.277, 3.555, -10.44], [-7.686, 0.848, -10.435], [-4.644, 0.949, -10.427], [-12.289, 3.544, -10.38], [-6.078, 3.583, -10.389], [-1.531, 0.868, -10.364], [-10.809, 0.906, -10.284], [-9.194, 1.761, -9.813], [-7.722, 4.403, -9.806], [-3.052, 1.77, -9.81], [-4.52, 4.49, -9.782], [-6.168, 1.808, -9.769], [-1.535, 4.455, -9.734], [-0.06, 1.783, -9.699], [-10.756, 4.421, -9.681], [-9.228, 1.772, -7.898], [-7.692, 4.428, -7.901], [-4.595, 4.454, -7.888], [-3.084, 1.78, -7.889], [-6.167, 1.783, -7.881], [-1.538, 4.429, -7.851], [-10.771, 4.433, -7.823], [-0.01, 1.777, -7.824], [-6.152, -0.0, -7.266], [-4.616, 2.669, -7.256], [-9.22, -0.001, -7.241], [-7.698, 2.662, -7.243], [-3.074, 0.012, -7.235], [-10.765, 2.649, -7.221], [-1.553, 2.659, -7.219], [-0.006, 5.326, -7.21], [-9.226, 0.001, -5.349], [-10.765, 2.658, -5.336], [-6.155, 5.329, -5.364], [-7.695, 2.665, -5.35], [-3.077, 5.332, -5.344], [-4.618, 2.668, -5.358], [-0.003, -0.004, -5.33], [-1.545, 2.663, -5.333], [-10.765, 4.439, -4.717], [-0.002, 1.775, -4.714], [-7.689, 4.44, -4.722], [-9.226, 1.774, -4.715], [-4.618, 4.443, -4.725], [-6.154, 1.776, -4.727], [-1.543, 4.44, -4.713], [-3.083, 1.778, -4.717], [-10.768, 4.441, -2.831], [0.0, 1.776, -2.831], [-7.692, 4.441, -2.831], [-9.23, 1.776, -2.831], [-4.615, 4.441, -2.831], [-6.153, 1.776, -2.831], [-1.538, 4.441, -2.831], [-3.077, 1.776, -2.831], [0.0, 3.553, -2.204], [-1.538, 0.888, -2.204], [-9.23, 3.553, -2.204], [-10.768, 0.888, -2.204], [-6.153, 3.553, -2.204], [-7.692, 0.888, -2.204], [-3.077, 3.553, -2.204], [-4.615, 0.888, -2.204], [0.0, 3.553, -0.317], [-1.538, 0.888, -0.317], [-9.23, 3.553, -0.317], [-10.768, 0.888, -0.317], [-6.153, 3.553, -0.317], [-7.692, 0.888, -0.317], [-3.077, 3.553, -0.317], [-4.615, 0.888, -0.317], [-9.23, 0.0, 0.314], [-10.768, 2.664, 0.314], [-6.153, 5.329, 0.314], [-7.692, 2.664, 0.314], [-3.077, 5.329, 0.314], [-4.615, 2.664, 0.314], [0.0, 0.0, 0.314], [-1.538, 2.664, 0.314], [-9.23, 0.0, 2.206], [-10.768, 2.664, 2.206], [-6.153, 5.329, 2.206], [-7.692, 2.664, 2.206], [-3.077, 5.329, 2.206], [-4.615, 2.664, 2.206], [0.0, 0.0, 2.206], [-1.538, 2.664, 2.206], [0.0, 3.553, 2.831], [-1.538, 0.888, 2.831], [-9.23, 3.553, 2.831], [-10.768, 0.888, 2.831], [-6.153, 3.553, 2.831], [-7.692, 0.888, 2.831], [-3.077, 3.553, 2.831], [-4.615, 0.888, 2.831], [0.002, 3.555, 4.72], [-1.541, 0.888, 4.723], [-9.226, 3.551, 4.725], [-10.766, 0.889, 4.721], [-6.155, 3.554, 4.728], [-7.69, 0.888, 4.728], [-3.078, 3.553, 4.724], [-4.616, 0.89, 4.73], [-10.763, 4.442, 5.34], [-0.001, 1.778, 5.336], [-7.694, 4.441, 5.352], [-9.228, 1.774, 5.348], [-4.616, 4.441, 5.344], [-6.155, 1.78, 5.35], [-1.538, 4.438, 5.342], [-3.076, 1.778, 5.348], [-12.307, 1.777, 7.224], [-10.76, 4.441, 7.231], [-1.536, 4.434, 7.239], [-9.229, 1.772, 7.248], [-4.616, 4.447, 7.246], [-3.075, 1.779, 7.254], [-6.158, 1.788, 7.256], [-7.698, 4.444, 7.262], [-12.298, 5.329, 7.839], [-10.771, 2.663, 7.842], [-3.068, 5.325, 7.856], [-6.156, 0.01, 7.857], [-1.523, 2.658, 7.871], [-4.614, 2.674, 7.87], [-7.709, 2.668, 7.884], [-9.242, 5.332, 7.89], [-12.288, 5.323, 9.714], [-10.779, 2.659, 9.724], [-3.063, 5.321, 9.764], [-6.154, 0.028, 9.768], [-1.51, 2.646, 9.785], [-4.62, 2.686, 9.782], [-7.726, 2.68, 9.802], [-9.249, 0.012, 9.817], [-1.486, 4.44, 10.354], [-6.178, 1.796, 10.36], [-3.066, 1.764, 10.358], [-4.615, 4.489, 10.383], [-12.248, 1.733, 10.419], [-7.68, 4.476, 10.39], [-10.812, 4.4, 10.4], [-9.298, 1.798, 10.456], [-4.663, 2.74, 12.276], [-1.541, 2.576, 12.323], [-2.889, 5.23, 12.406], [-7.663, 2.78, 12.388], [-9.279, 5.203, 12.406], [-6.098, 0.172, 12.53], [-12.139, 4.834, 12.808], [-10.984, 2.177, 13.035], [-3.319, 1.862, 14.244], [-8.606, 1.732, 14.557], [-7.317, 4.436, 14.818], [-4.11, 4.53, 14.752], [-10.33, 4.566, 14.844], [-0.971, 3.372, 14.955], [-1.028, 0.727, 14.97], [-5.988, 1.798, 15.19], [-10.992, 1.965, 16.0], [-3.623, 1.919, 16.768], [-2.358, 4.616, 17.125], [-8.534, 3.226, 17.105], [-11.595, 4.62, 17.131], [-8.531, 0.562, 17.077], [-5.406, 4.544, 17.032], [-1.08, 1.934, 17.639], [-6.091, 1.879, 18.151], [-11.009, 1.907, 18.882], [-9.725, 4.563, 19.367], [-3.629, 3.236, 19.336], [-6.724, 4.546, 19.284], [-3.605, 0.591, 19.356], [-0.509, 4.572, 19.422], [-8.523, 1.895, 19.814], [-1.116, 1.902, 20.555]]}, "structure_relaxed_in_r2scan": {"lattice_angstrom": [[0.0, 5.329, 0.0], [-12.307, 0.0, 0.0], [-4.948, 1.873, 36.132]], "species": ["Nb", "Nb", "Nb", "Nb", "Ga", "Nb", "Nb", "Ga", "Nb", "Ga", "Nb", "Nb", "Nb", "Nb", "Nb", "Si", "C", "C", "C", "C", "C", "C", "C", "C", "Si", "Si", "Si", "Si", "Si", "Si", "Si", "Si", "C", "C", "C", "C", "C", "C", "C", "C", "Si", "Si", "Si", "Si", "Si", "Si", "Si", "Si", "C", "C", "C", "C", "C", "C", "C", "C", "Si", "Si", "Si", "Si", "Si", "Si", "Si", "Si", "C", "C", "C", "C", "C", "C", "C", "C", "Si", "Si", "Si", "Si", "Si", "Si", "Si", "Si", "C", "C", "C", "C", "C", "C", "C", "C", "Si", "Si", "Si", "Si", "Si", "Si", "Si", "Si", "C", "C", "C", "C", "C", "C", "C", "C", "Si", "Si", "Si", "Si", "Si", "Si", "Si", "Si", "C", "C", "C", "C", "C", "C", "C", "C", "Si", "Si", "Si", "Si", "Si", "Si", "Si", "Si", "C", "C", "C", "C", "C", "C", "C", "C", "Si", "Si", "Si", "Si", "Si", "Si", "Si", "Si", "C", "C", "C", "C", "C", "C", "C", "C", "Si", "Si", "Si", "Si", "Si", "Si", "Si", "Si", "Nb", "Nb", "Nb", "Nb", "Nb", "Nb", "Ga", "Nb", "Ga", "Nb", "Ga", "Nb", "Nb", "Nb", "Nb", "Nb", "Ga", "Nb", "Ga", "Nb", "Nb", "Nb", "Nb", "Nb", "Ga", "Nb", "Ga", "Nb", "Nb", "Nb", "Nb", "Nb", "Ga"], "cartesian_positions_angstrom": [[-1.314, 5.26, -15.17], [-6.139, 1.22, -14.574], [-6.214, 3.96, -14.566], [-9.382, 2.625, -14.537], [-0.051, 2.628, -14.639], [-3.184, 2.602, -14.501], [-11.08, 5.244, -14.3], [-3.752, 5.244, -13.593], [-8.688, 5.095, -12.739], [-7.49, 2.467, -12.613], [-1.38, 1.222, -12.626], [-1.352, 3.935, -12.344], [-10.782, 2.756, -12.17], [-4.494, 2.723, -12.104], [-6.026, 5.214, -11.975], [-11.404, 0.181, -11.949], [-3.006, 3.506, -10.44], [-9.272, 3.565, -10.444], [-7.684, 0.866, -10.469], [-4.641, 0.937, -10.393], [-12.284, 3.535, -10.364], [-6.076, 3.565, -10.398], [-1.539, 0.829, -10.36], [-10.807, 0.898, -10.307], [-9.191, 1.763, -9.83], [-7.71, 4.413, -9.838], [-3.05, 1.742, -9.786], [-4.515, 4.472, -9.791], [-6.154, 1.798, -9.772], [-1.527, 4.423, -9.702], [-0.062, 1.763, -9.71], [-10.753, 4.422, -9.687], [-9.229, 1.775, -7.908], [-7.689, 4.433, -7.915], [-4.596, 4.445, -7.885], [-3.08, 1.767, -7.869], [-6.169, 1.782, -7.879], [-1.538, 4.424, -7.83], [-10.769, 4.438, -7.827], [-0.014, 1.773, -7.828], [-6.152, -0.002, -7.273], [-4.616, 2.662, -7.257], [-9.216, 0.003, -7.253], [-7.699, 2.666, -7.256], [-3.077, 0.002, -7.228], [-10.767, 2.651, -7.234], [-1.552, 2.652, -7.212], [-0.005, 5.325, -7.212], [-9.224, 0.002, -5.352], [-10.766, 2.657, -5.34], [-6.154, 5.327, -5.363], [-7.696, 2.667, -5.354], [-3.078, 5.328, -5.335], [-4.618, 2.665, -5.352], [-0.0, -0.006, -5.327], [-1.544, 2.66, -5.325], [-10.763, 4.437, -4.722], [-0.001, 1.773, -4.715], [-7.689, 4.441, -4.727], [-9.227, 1.776, -4.721], [-4.618, 4.439, -4.726], [-6.156, 1.776, -4.731], [-1.542, 4.438, -4.713], [-3.082, 1.776, -4.717], [-10.768, 4.441, -2.831], [0.0, 1.776, -2.831], [-7.692, 4.441, -2.831], [-9.23, 1.776, -2.831], [-4.615, 4.441, -2.831], [-6.153, 1.776, -2.831], [-1.538, 4.441, -2.831], [-3.077, 1.776, -2.831], [0.0, 3.553, -2.204], [-1.538, 0.888, -2.204], [-9.23, 3.553, -2.204], [-10.768, 0.888, -2.204], [-6.153, 3.553, -2.204], [-7.692, 0.888, -2.204], [-3.077, 3.553, -2.204], [-4.615, 0.888, -2.204], [0.0, 3.553, -0.317], [-1.538, 0.888, -0.317], [-9.23, 3.553, -0.317], [-10.768, 0.888, -0.317], [-6.153, 3.553, -0.317], [-7.692, 0.888, -0.317], [-3.077, 3.553, -0.317], [-4.615, 0.888, -0.317], [-9.23, 0.0, 0.314], [-10.768, 2.664, 0.314], [-6.153, 5.329, 0.314], [-7.692, 2.664, 0.314], [-3.077, 5.329, 0.314], [-4.615, 2.664, 0.314], [0.0, 0.0, 0.314], [-1.538, 2.664, 0.314], [-9.23, 0.0, 2.206], [-10.768, 2.664, 2.206], [-6.153, 5.329, 2.206], [-7.692, 2.664, 2.206], [-3.077, 5.329, 2.206], [-4.615, 2.664, 2.206], [0.0, 0.0, 2.206], [-1.538, 2.664, 2.206], [0.0, 3.553, 2.831], [-1.538, 0.888, 2.831], [-9.23, 3.553, 2.831], [-10.768, 0.888, 2.831], [-6.153, 3.553, 2.831], [-7.692, 0.888, 2.831], [-3.077, 3.553, 2.831], [-4.615, 0.888, 2.831], [0.004, 3.556, 4.716], [-1.54, 0.889, 4.72], [-9.223, 3.551, 4.72], [-10.763, 0.89, 4.717], [-6.153, 3.557, 4.726], [-7.686, 0.889, 4.725], [-3.076, 3.554, 4.721], [-4.614, 0.892, 4.729], [-10.758, 4.443, 5.338], [0.002, 1.779, 5.335], [-7.692, 4.444, 5.356], [-9.223, 1.774, 5.349], [-4.613, 4.442, 5.349], [-6.152, 1.784, 5.354], [-1.535, 4.439, 5.342], [-3.074, 1.781, 5.352], [-12.301, 1.778, 7.213], [-10.752, 4.443, 7.219], [-1.531, 4.436, 7.23], [-9.222, 1.772, 7.241], [-4.61, 4.447, 7.244], [-3.071, 1.784, 7.255], [-6.153, 1.793, 7.253], [-7.693, 4.448, 7.257], [-12.288, 5.329, 7.834], [-10.764, 2.664, 7.841], [-3.064, 5.329, 7.858], [-6.151, 0.015, 7.858], [-1.514, 2.66, 7.874], [-4.612, 2.677, 7.889], [-7.703, 2.673, 7.892], [-9.234, 5.334, 7.899], [-12.272, 5.321, 9.697], [-10.77, 2.663, 9.707], [-3.052, 5.33, 9.747], [-6.147, 0.036, 9.742], [-1.488, 2.653, 9.782], [-4.615, 2.696, 9.796], [-7.714, 2.689, 9.797], [-9.235, 0.016, 9.813], [-1.472, 4.452, 10.351], [-6.177, 1.792, 10.393], [-3.049, 1.772, 10.372], [-4.615, 4.518, 10.403], [-12.224, 1.723, 10.426], [-7.658, 4.481, 10.42], [-10.798, 4.396, 10.404], [-9.293, 1.814, 10.467], [-4.644, 2.762, 12.265], [-1.522, 2.561, 12.328], [-2.843, 5.244, 12.379], [-7.686, 2.788, 12.432], [-9.285, 5.216, 12.387], [-6.062, 0.198, 12.629], [-12.127, 4.908, 12.808], [-10.943, 2.236, 13.046], [-3.292, 1.852, 14.225], [-8.61, 1.714, 14.592], [-7.359, 4.416, 14.843], [-4.079, 4.535, 14.678], [-10.297, 4.522, 14.806], [-0.954, 3.392, 14.92], [-1.023, 0.715, 14.983], [-5.997, 1.834, 15.158], [-11.002, 1.934, 16.017], [-3.658, 1.927, 16.728], [-2.405, 4.602, 17.093], [-8.501, 3.189, 17.134], [-11.685, 4.594, 17.091], [-8.566, 0.514, 17.064], [-5.425, 4.499, 17.018], [-1.17, 1.921, 17.617], [-6.141, 1.825, 18.125], [-11.106, 1.849, 18.864], [-9.855, 4.52, 19.32], [-3.699, 3.181, 19.258], [-6.84, 4.5, 19.25], [-3.764, 0.529, 19.292], [-0.612, 4.478, 19.363], [-8.616, 1.857, 19.75], [-1.238, 1.816, 20.482]]}}], "notes_on_the_results": {"notes": ["the chemical potentials given are in the middle of the range that the two crystals allow; the search could add or remove atoms at those, as if from a reservoir, and the interface energy includes what that gained; had the two crystals been their only source, with pure elements left over, the same cells would give about 1.6 J/m², or less if those elements reacted in turn"]}, "run_times": ["structure search with the learned potential PET-MAD (193 atoms): 865 s on 16 vCPUs (AMD EPYC).", "r²SCAN relaxation in our DFT code (193 atoms): 366 s on 16 vCPUs (AMD EPYC).", "r²SCAN single point in our DFT code (193 atoms): 722 s on 16 vCPUs (Intel Xeon)."]}